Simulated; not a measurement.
{"formula": "Pt14AgSb", "space_group": "Cmmm", "property": "plasma frequency and Fermi velocity", "method": {"name": "r²SCAN", "program": "The DFT code and BoltzTraP2 26.3.1", "known_error": "In our tests on 28 metals, its plasma frequencies missed the measured ones by 13% in the median and were mostly too high, most of all in the magnets Fe and FeSn, at 1.7 and 2.6 times the measured."}, "notes": ["BoltzTraP2 interpolated the bands from 7119 irreducible k-points. The sums over the Fermi surface are at 300 K, without spin–orbit coupling. The plasma frequency is Drude's, unscreened. All electrons are taken to have one mean free path λ, which isn't calculated. Correlations that make electrons heavier are left out."], "structure": {"cell": {"a": 5.504, "b": 9.589, "c": 9.612}, "sites": [["Pt", "2a", 0, 0, 0], ["Pt", "2b", 0.5, 0, 0], ["Pt", "4e", 0.25, 0.25, 0], ["Pt", "4f", 0.25, 0.25, 0.5], ["Pt", "8n", 0, 0.2533, 0.2486], ["Pt", "8o", 0.2468, 0, 0.2491], ["Ag", "2c", 0.5, 0, 0.5], ["Sb", "2d", 0, 0, 0.5]], "relaxed_in": "r²SCAN", "starting_structure": "a calculated one from the Alexandria database"}, "values": {"plasma_frequency_eV": 6.41, "rms_fermi_velocity_1e5_m_per_s": 5.32, "resistivity_times_mean_free_path_1e-16_ohm_m2": 6.97, "lowest_plasma_frequency_eV": 5.97, "highest_plasma_frequency_eV": 6.73, "resistivity_times_mean_free_path_along_best_axis_1e-16_ohm_m2": 6.39, "resistivity_times_mean_free_path_along_worst_axis_1e-16_ohm_m2": 8.22}, "ground_state": {"method": "r²SCAN", "program": "dft", "energy_above_hull_meV_per_atom": 43, "magnetic_order": "none"}, "notes_on_the_results": {"notes": ["The plasma frequency is 6.73 eV along b, 6.50 along a and 5.97 along c, with a root mean square of 6.41. On their own k-mesh, these sums have 0.88 states per eV and atom at the Fermi level.", "The resistivity times λ is 6.39 × 10⁻¹⁶ Ω m² along b, 6.58 along a and 8.22 along c, with a harmonic mean of 6.97."]}, "run_times": {"this_property": ["r²SCAN single point with band energies, 27 runs (16 atoms, 180 k-points): from 15 s (bands at 65 k-points) to 3.8 min (bands at 593 k-points) on 16 vCPUs, summing to 27 min.", "BoltzTraP2, band interpolation and Boltzmann transport, 5 runs (16 atoms, 18 bands): from 7 s (65 irreducible k-points) to 48 s (2,574 irreducible k-points) on 4 vCPUs (Intel Xeon), summing to 99 s.", "BoltzTraP2, band interpolation and Boltzmann transport (16 atoms, 18 bands, 7,119 irreducible k-points): 3.0 min on 32 vCPUs (Intel Xeon).", "Together these used 9.0 vCPU-hours."]}}